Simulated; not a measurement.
{"formula": "Ra2CuBr6", "space_group": "P2_1/c", "property": "magnetic ordering temperature, exchange couplings and magnons", "method": {"name": "r²SCAN+U+rVV10 (U = 3 eV on Cu) fit to collinear orders' energies, with a classical Monte Carlo", "program": "The DFT code and UppASD 6.0.2", "known_error": "Our tests had too few crystals with such spins to give its error."}, "notes": ["These values belong to the calculated collinear order, which may well not be the real one, and another order would have others.", "The couplings are from the energies of collinear orders, with the relaxed crystal held. 13 runs were made, in cells of up to 36 atoms. The k-meshes have 12 to 24 points.", "The Curie–Weiss temperature is much rougher than an ordering temperature, and can have the wrong sign where couplings compete.", "With the same couplings, quantum spins S would have mean-field and Curie–Weiss temperatures (S + 1)/S times as large as these classical ones.", "With a U the couplings and magnons may still be too strong. Classical spins order too low, which can hide that in the temperature.", "The values leave out spin–orbit coupling.", "The remaining notes are on the crystal's structure and ground state.", "Nearly all the compounds of Ra from which the hull is built are copies of like elements' compounds, so a missing competing phase is likelier than usual.", "In our tests on five chlorides and bromides, the gap in r²SCAN with a U was up to 1.5 eV too narrow.", "r²SCAN+U+rVV10 can choose the wrong magnetic order, or give one to a crystal that really has none."], "caution": "Some of these results are doubtful; see the notes after them.", "values": {"curie_temperature_K": null}, "structure": {"cell": {"a": 6.852, "b": 8.542, "c": 12.182, "beta": 123.34}, "sites": [["Ra", "4e", 0.2898, 0.1072, 0.7383], ["Cu", "2a", 0, 0, 0], ["Br", "4e", 0.1658, 0.0052, 0.2361], ["Br", "4e", 0.2294, 0.6864, 0.0411], ["Br", "4e", 0.3399, 0.1544, 0.0344]], "relaxed_in": "r²SCAN+U+rVV10 (U = 3 eV on Cu)", "starting_structure": "a guess, made by putting other elements into another crystal's structure, with its cell estimated from like compounds, by learned potentials and a fit to DFT's volumes"}, "ground_state": {"method": "r²SCAN+U+rVV10", "program": "dft", "energy_above_hull_meV_per_atom": 19, "magnetic_order": "ferromagnetic", "kind_of_order_is_decided_in_this_method": false}, "notes_on_the_results": {"notes": ["The fit is too poor for any of the figures below to be given as a value. Such a misfit comes from couplings of more than two spins, from orbitals that are filled differently in different orders, or from longer couplings than could be fitted.", "They are fitted to E = −Σ J e·e over pairs of unit vectors, so a positive J favours parallel spins. There are 4 couplings, out to 8.5 Å, which take in those of longer bonds. Of the couplings, 2 are too small to tell from none, and taken as none. The fit misses the energies by 0.06 meV per spin, where those energies span 0.62 meV per spin. The spins are Cu 1.0 μB, by the orders' net moments.", "The chief couplings in meV, each with the first atom's number of such neighbours: Cu–Cu +0.04 (4 at 7.44 Å), +0.09 (4 at 7.51 Å).", "All of one atom's couplings add up to: Cu +0.51 meV.", "In the model this order is stable against every small turn, so no spiral, canting or other order lies lower.", "In a classical Monte Carlo (UppASD) it orders at 1.5 K, against 2.0 K in mean field. The Curie–Weiss temperature is +2.0 K for these classical spins.", "Magnons, by UppASD's linear spin-wave theory without anisotropy: their band is 2.0 meV wide, and the stiffness D of ħω = Dq² is 8.5 meV Å², the geometric mean of three principal values that run from 4.6 to 15. That is an exchange stiffness A of 0.01 pJ/m.", "The remaining notes are on the crystal's structure and ground state.", "The magnetic order is undecided, since the lowest states are too close to rank with confidence."]}, "run_times": {"this_property": ["r²SCAN+U+rVV10 single point, 13 runs (spin-polarised): from 65 s (18 atoms, 24 k-points) to 4.4 min (36 atoms, 12 k-points) on 16 vCPUs (Intel Xeon), summing to 29 min.", "UppASD, classical Heisenberg Monte Carlo temperature scan with the model's ground state and spin waves (2 spins and 8 couplings per cell, supercells of some thousands of spins): 20 s on 16 vCPUs (AMD EPYC).", "Together these used 7.8 vCPU-hours."]}}